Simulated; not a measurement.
{"material": "amorphous SiO₂/largely crystalline HfO₂ with an oxide layer of 75% Ag and 25% Mo", "family": "dipole layers between amorphous silica and largely crystalline hafnia", "design": {"dopant": "Mo", "codopant": "Ag", "share": 75}, "added_cations_1e14_per_cm2": {"Ag": 5.44, "Mo": 1.81}, "method": "Learned potentials made this structure. NEP89 quenched the two films, and PET-MAD relaxed them, and then, with every mass set to 25 u, melted the middle of the stack at 5000 K, held it at 3200 K for 4.5 ps, cooled it to 1400 K in 9 ps and then to 100 K, and relaxed it. r²SCAN at 500 eV (PAW, Γ point, dipole correction) then relaxed it for up to 12 steps, towards 0.12 eV/Å. Atoms tagged 0 stayed where the potentials put them, and those tagged 2 moved as one body. The undoped stacks' and crystalline oxides' values were calculated beforehand in the DFT code, with the same PAW files. A threshold shift is the vacuum step of a blank, which is the same stack with a layer of HfO₂, less this stack's.", "check_against_measurements": "This method missed its check: for six elements, differences between mean shifts were 0.32 V off, where 0.25 was allowed and predicting no change gives 0.44. That supports a large change's direction, and not its size. The other quantities are unchecked. No measured shift was compared for Ag. No measured shift was compared for Mo.", "limits": "There is no silicon channel, gate metal or fixed charge, and the layer was put at the interface by hand. The potentials have no explicit long-range electrostatics. PET-MAD's energies favour large dipoles more than r²SCAN's do, so it probably exaggerates differences between layers. The slab's free faces can set its gap. The melt's height is fixed by an assumed volume for each oxide, which the added thickness mostly repeats.", "note": "This is one small glass. Its step scatters from glass to glass by 0.6 to 1.2 V, depending on the layer, so only the mean of many is a prediction. A state's shares are as the DFT code divides it among the atoms, and another division would give other shares.", "zero_of_the_shifts": "The blank only adds HfO₂ to HfO₂, which should shift nothing, yet its vacuum step lies 0.26 ± 0.05 V from that of the stack with no layer, for an unknown cause. So the zero of these shifts is unsure by about that much, and those from the blank were mostly more negative than the measured ones.", "threshold_shift_of_all_cells_V": {"mean": -0.892, "standard_error": 0.084, "cells": 124, "mean_from_the_stack_with_no_layer": -0.617}, "r2SCAN": {"vacuum_step_hafnia_less_silica_eV": -0.965, "slab_gap_eV": 2.54, "highest_filled_state_shares": {"Si": 0.0, "O": 0.47, "Hf": 0.04, "Ag": 0.49, "Mo": 0.01}, "lowest_empty_state_shares": {"Si": 0.0, "O": 0.37, "Hf": 0.04, "Ag": 0.21, "Mo": 0.37}, "threshold_shift_V": -1.01, "largest_force_left_eV_per_angstrom": 0.113, "dopants": {"Ag": {"effective_coordination_number": 3.07, "oxygen_bond_angstrom": 2.274, "share_of_its_oxygens_on_Si": 0.19, "share_of_its_oxygens_on_Hf": 0.62}, "Mo": {"effective_coordination_number": 3.98, "oxygen_bond_angstrom": 1.784, "share_of_its_oxygens_on_Si": 0.0, "share_of_its_oxygens_on_Hf": 0.62}}, "Si_O_Si_bridges": 47, "oxygens_on_one_Si": 2, "O_O_bonds": 0}, "structure_from_the_learned_potentials": {"cell_angstrom": [10.5, 10.5, 29.0], "elements": "Si Si O O O Si O Si Si O O Si O O Si O O O O O O Si O O Si Si Si Si O O O Si O O O O Si O Si O O O O O Si O O O Si O O Si O Si O O Si O O O Si O Si O O O O O Si O Si O O O O Hf O Hf O Hf O O Hf O Hf Hf O O Hf O O O Hf O Hf O Hf O O O Hf O Hf O Hf Hf O Hf O O O O O O O O O O O O Hf O O O O Hf Hf O O Hf O O O Hf Hf Hf O Hf O O Hf O O O Ag Ag O O Ag O Mo Ag O Ag Mo O O O Ag O O", "tags": "01101100010001111011011010111101100111011111110010010011101000001100010021211111222212222112121221111122111221211121212122121212122221222111221111111111111111111", "positions_angstrom": [[5.265, 9.789, 6.112], [7.574, 5.721, 9.12], [1.159, 6.189, 13.485], [4.364, 3.748, 6.517], [8.686, 5.272, 10.26], [1.248, 4.758, 12.656], [2.082, 4.79, 7.168], [4.171, 7.804, 8.126], [0.012, 1.104, 6.839], [4.004, 9.81, 11.702], [4.382, 6.175, 7.845], [0.307, 8.926, 5.848], [2.952, 1.602, 7.322], [9.948, 1.256, 13.199], [9.178, 8.318, 11.235], [7.994, 3.112, 12.996], [6.838, 5.413, 12.269], [5.263, 8.869, 7.49], [9.757, 2.962, 11.035], [9.562, 9.865, 11.627], [6.665, 4.502, 8.638], [3.94, 8.243, 11.3], [1.762, 2.918, 9.082], [0.81, 10.486, 5.951], [0.233, 10.425, 12.639], [8.231, 9.89, 6.084], [1.124, 7.608, 12.672], [6.602, 6.847, 11.577], [5.363, 3.518, 13.134], [1.561, 0.468, 11.935], [0.596, 0.721, 8.337], [6.676, 3.799, 12.237], [0.124, 3.779, 13.363], [3.448, 6.298, 5.476], [4.139, 8.991, 5.186], [7.816, 7.872, 11.957], [3.065, 0.565, 11.335], [7.98, 2.201, 8.8], [2.056, 1.378, 8.655], [2.554, 7.703, 11.944], [9.162, 8.351, 9.648], [5.095, 8.744, 16.178], [6.609, 6.735, 9.96], [3.527, 2.41, 14.491], [10.044, 4.385, 10.228], [3.749, 1.906, 11.849], [1.498, 8.148, 5.056], [10.365, 4.466, 8.644], [9.55, 2.756, 12.643], [6.758, 9.815, 5.426], [2.825, 8.132, 7.267], [6.66, 2.949, 9.169], [8.307, 6.558, 7.937], [2.994, 7.885, 5.659], [3.958, 8.044, 9.705], [2.874, 0.537, 9.736], [3.825, 2.996, 13.041], [8.932, 0.849, 6.476], [10.423, 7.405, 11.628], [9.318, 9.075, 5.158], [3.603, 5.219, 6.737], [0.397, 2.699, 6.729], [4.455, 2.186, 7.124], [5.073, 0.924, 6.287], [6.448, 3.122, 10.808], [0.777, 4.984, 11.117], [5.297, 2.321, 8.523], [10.45, 8.149, 7.266], [1.056, 3.74, 7.837], [5.178, 7.484, 12.007], [9.045, 8.014, 8.095], [8.076, 9.159, 7.517], [2.071, 5.712, 23.884], [3.308, 5.361, 15.414], [9.066, 5.712, 23.88], [7.174, 0.5, 19.775], [5.604, 4.574, 20.231], [3.774, 5.946, 19.686], [9.088, 7.137, 19.663], [9.062, 3.546, 18.39], [9.06, 2.903, 23.94], [2.065, 0.462, 23.89], [0.318, 1.754, 23.518], [0.321, 0.5, 21.934], [1.777, 3.383, 18.695], [9.073, 9.591, 22.42], [9.071, 0.463, 23.892], [0.317, 3.226, 22.132], [3.818, 7.002, 23.516], [9.004, 3.196, 16.465], [7.004, 7.136, 17.608], [5.568, 8.152, 23.943], [7.345, 6.082, 19.845], [5.564, 0.462, 23.876], [3.852, 7.196, 15.939], [7.326, 0.495, 21.934], [2.069, 4.34, 22.413], [7.344, 4.785, 18.253], [2.016, 4.582, 20.326], [0.738, 10.012, 17.946], [3.699, 3.563, 16.118], [5.58, 9.726, 20.299], [9.064, 4.337, 22.414], [7.304, 5.748, 21.934], [0.325, 6.115, 19.889], [3.798, 0.383, 19.831], [2.018, 8.086, 15.883], [5.561, 4.342, 22.417], [2.071, 2.904, 23.941], [9.098, 10.238, 20.194], [2.068, 8.154, 23.942], [4.155, 6.85, 17.809], [2.056, 6.997, 19.614], [0.262, 4.862, 18.283], [7.323, 8.472, 22.131], [10.458, 2.249, 19.037], [5.564, 5.71, 23.895], [7.029, 9.884, 18.165], [3.806, 0.493, 21.929], [3.859, 9.733, 18.279], [5.569, 9.584, 22.413], [5.561, 2.902, 23.941], [0.724, 9.034, 13.415], [3.82, 8.469, 22.123], [5.365, 1.734, 19.839], [3.813, 1.753, 23.51], [5.719, 3.281, 18.592], [3.816, 3.216, 22.115], [8.391, 5.682, 15.555], [7.318, 7.002, 23.518], [0.321, 8.472, 22.121], [0.323, 5.75, 21.929], [7.311, 3.222, 22.122], [0.49, 0.421, 19.789], [0.321, 7.006, 23.512], [2.07, 9.59, 22.415], [3.823, 5.746, 21.932], [5.468, 8.584, 18.282], [2.306, 1.686, 19.542], [5.777, 6.505, 15.188], [7.314, 1.756, 23.512], [9.074, 8.152, 23.944], [5.571, 7.12, 19.845], [9.003, 4.61, 20.299], [7.135, 2.324, 15.597], [5.01, 0.344, 16.199], [4.712, 2.129, 17.225], [3.723, 4.255, 18.381], [8.753, 0.623, 9.888], [9.776, 8.981, 15.821], [6.88, 5.79, 16.355], [0.195, 5.027, 15.764], [5.828, 4.194, 16.438], [8.951, 8.583, 17.937], [0.884, 9.465, 16.223], [1.866, 3.159, 16.728], [2.737, 4.165, 12.678], [2.049, 9.802, 20.38], [0.023, 1.953, 15.742], [7.565, 2.232, 18.789], [1.36, 0.348, 15.27]]}, "structure_after_r2SCAN": {"cell_angstrom": [10.5, 10.5, 29.0], "elements": "Si Si O O O Si O Si Si O O Si O O Si O O O O O O Si O O Si Si Si Si O O O Si O O O O Si O Si O O O O O Si O O O Si O O Si O Si O O Si O O O Si O Si O O O O O Si O Si O O O O Hf O Hf O Hf O O Hf O Hf Hf O O Hf O O O Hf O Hf O Hf O O O Hf O Hf O Hf Hf O Hf O O O O O O O O O O O O Hf O O O O Hf Hf O O Hf O O O Hf Hf Hf O Hf O O Hf O O O Ag Ag O O Ag O Mo Ag O Ag Mo O O O Ag O O", "tags": "01101100010001111011011010111101100111011111110010010011101000001100010021211111222212222112121221111122111221211121212122121212122221222111221111111111111111111", "positions_angstrom": [[5.265, 9.789, 6.112], [7.559, 5.732, 9.121], [1.191, 6.287, 13.508], [4.364, 3.748, 6.517], [8.673, 5.299, 10.26], [1.223, 4.849, 12.702], [2.082, 4.79, 7.168], [4.171, 7.804, 8.126], [0.012, 1.104, 6.839], [3.902, 9.818, 11.743], [4.382, 6.175, 7.845], [0.307, 8.926, 5.848], [2.952, 1.602, 7.322], [9.917, 1.327, 13.215], [9.035, 8.349, 11.25], [7.98, 3.208, 12.955], [6.735, 5.462, 12.248], [5.263, 8.869, 7.49], [9.792, 3.016, 11.051], [9.448, 9.892, 11.656], [6.665, 4.502, 8.638], [3.792, 8.272, 11.271], [1.766, 2.923, 9.071], [0.81, 10.486, 5.951], [0.144, 10.475, 12.635], [8.231, 9.89, 6.084], [1.002, 7.679, 12.688], [6.452, 6.874, 11.53], [5.312, 3.529, 13.175], [1.434, 0.478, 11.841], [0.596, 0.721, 8.337], [6.612, 3.837, 12.266], [0.083, 3.873, 13.398], [3.448, 6.298, 5.476], [4.139, 8.991, 5.186], [7.6, 7.989, 11.875], [2.987, 0.601, 11.388], [7.951, 2.202, 8.871], [2.056, 1.378, 8.655], [2.326, 7.8, 11.77], [9.198, 8.314, 9.662], [4.801, 8.662, 16.688], [6.54, 6.73, 9.915], [3.416, 2.566, 14.662], [10.052, 4.438, 10.241], [3.617, 1.894, 12.061], [1.498, 8.148, 5.056], [10.365, 4.466, 8.644], [9.535, 2.838, 12.659], [6.758, 9.815, 5.426], [2.825, 8.132, 7.267], [6.625, 2.97, 9.207], [8.307, 6.558, 7.937], [2.994, 7.885, 5.659], [3.91, 8.103, 9.676], [2.904, 0.624, 9.776], [3.757, 3.059, 13.182], [8.932, 0.849, 6.476], [10.165, 7.398, 11.842], [9.318, 9.075, 5.158], [3.603, 5.219, 6.737], [0.397, 2.699, 6.729], [4.455, 2.186, 7.124], [5.073, 0.924, 6.287], [6.366, 3.164, 10.828], [0.762, 5.068, 11.145], [5.297, 2.321, 8.523], [10.45, 8.149, 7.266], [1.056, 3.74, 7.837], [4.994, 7.435, 11.955], [9.045, 8.014, 8.095], [8.076, 9.159, 7.517], [1.685, 5.637, 24.355], [3.048, 5.34, 15.776], [8.68, 5.636, 24.352], [6.799, 0.413, 20.246], [5.226, 4.466, 20.693], [3.406, 5.839, 20.156], [8.726, 7.03, 20.125], [8.7, 3.448, 18.856], [8.674, 2.827, 24.411], [1.679, 0.386, 24.361], [-0.068, 1.678, 23.989], [-0.065, 0.424, 22.405], [1.438, 3.304, 19.074], [8.687, 9.516, 22.892], [8.685, 0.388, 24.363], [-0.069, 3.151, 22.603], [3.432, 6.926, 23.987], [8.617, 2.941, 16.948], [6.656, 7.022, 18.152], [5.182, 8.076, 24.414], [6.982, 5.981, 20.309], [5.178, 0.386, 24.348], [3.538, 7.14, 16.422], [6.94, 0.419, 22.405], [1.683, 4.264, 22.884], [6.988, 4.67, 18.717], [1.63, 4.444, 20.769], [0.304, 9.972, 18.385], [3.381, 3.519, 16.41], [5.202, 9.635, 20.768], [8.678, 4.262, 22.885], [6.918, 5.673, 22.405], [-0.047, 5.988, 20.347], [3.394, 0.264, 20.295], [1.718, 8.064, 16.391], [5.175, 4.266, 22.888], [1.685, 2.828, 24.412], [8.718, 10.152, 20.665], [1.682, 8.078, 24.413], [3.809, 6.747, 18.285], [1.686, 6.878, 20.101], [-0.116, 4.754, 18.719], [6.937, 8.397, 22.602], [10.106, 2.19, 19.527], [5.178, 5.634, 24.366], [6.682, 9.79, 18.645], [3.42, 0.417, 22.4], [3.486, 9.603, 18.753], [5.183, 9.508, 22.884], [5.175, 2.826, 24.412], [0.663, 9.12, 13.439], [3.434, 8.393, 22.594], [4.946, 1.621, 20.198], [3.427, 1.677, 23.981], [5.33, 3.203, 19.035], [3.43, 3.141, 22.586], [8.098, 5.546, 16.092], [6.932, 6.926, 23.989], [-0.065, 8.397, 22.592], [-0.063, 5.674, 22.4], [6.925, 3.146, 22.593], [0.095, 0.355, 20.248], [-0.065, 6.93, 23.983], [1.684, 9.514, 22.886], [3.437, 5.67, 22.403], [5.125, 8.483, 18.802], [1.955, 1.564, 19.84], [5.517, 6.504, 15.666], [6.928, 1.68, 23.983], [8.688, 8.076, 24.415], [5.196, 7.013, 20.353], [8.629, 4.511, 20.764], [6.725, 1.914, 16.442], [4.579, 0.22, 16.717], [4.396, 2.091, 17.535], [3.368, 4.158, 18.828], [8.669, 0.712, 10.065], [9.496, 8.912, 16.141], [6.556, 5.716, 16.835], [-0.215, 4.647, 16.086], [5.464, 4.182, 16.892], [8.617, 8.457, 18.31], [0.554, 9.424, 16.669], [1.542, 3.146, 17.07], [2.708, 4.239, 12.744], [1.645, 9.733, 20.847], [-0.401, 1.761, 16.102], [7.202, 2.153, 19.323], [1.069, 0.282, 15.689]]}, "run_times": ["melt and quench of 2 cells with the learned potential PET-MAD, 64 runs (161 atoms): 1,907 to 6,423 s each on 4 vCPUs (AMD EPYC, Intel Xeon).", "r²SCAN relaxation, 124 runs (161 atoms): 119 to 1,151 s each on 16 vCPUs (AMD EPYC, Intel Xeon).", "HSE06 single point, 4 runs (161 atoms): 482 to 932 s each on 16 vCPUs (AMD EPYC, Intel Xeon)."]}